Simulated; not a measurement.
{"formula": "Sc2PdAl", "space_group": "P4/mmm", "property": "optical response and colour of a metal", "method": {"name": "r²SCAN", "program": "dft", "known_error": "In our tests on 21 metals, its reflectance near 633 nm missed the measured one by 4 percentage points in the median, but by 19 to 28 in copper, TiN and AuAl₂, and in an earlier test by 38 in VN."}, "notes": ["The spectrum is that of independent particles, without local fields or spin–orbit coupling. The free electrons' damping isn't calculated, but taken as 0.1 eV. The transitions between bands are smeared by 0.1 eV, and their lifetimes, which would smooth peaks and dips, are left out.", "A reflectance is a flat surface's at normal incidence, and the colour is that of its mirror reflection in daylight. They and ε are means over polarisations. The film is free-standing and has that mean ε, and the sunlight is AM1.5G. The sphere is far smaller than the wavelength, and a value for a range is a mean over photon energy.", "The lowest plasmon is taken as the first energy at which ε₁ rises through zero with an ε₂ under 2, or under 5 if that zero is sharp. The strongest peak of energy loss can lie far higher. Over 8 eV ε₁ often grazes zero, so the plasmon can be many eV wide, and another zero could have counted. Its energy hasn't been tested against measurement."], "caution": "The crystal's structure or ground state is in some doubt; see the notes after the results.", "values": {"unscreened_plasma_energy_of_free_electrons_eV": 3.97, "least_unscreened_plasma_energy_over_polarisations_eV": 3.58, "polarisation_of_plasmon_and_onset": "along c", "lowest_plasmon_eV": 13.42, "interband_onset_eV": null, "reflectance_percent": {"450 nm": 42, "550 nm": 49, "633 nm": 50, "650 nm": 51}, "permittivity_at_633_nm": {"ε1": -1.2, "ε2": 14}, "interband_ε2": {"0.5 eV": 70, "0.75 eV": 31, "1 eV": 22, "1.25 eV": 21, "1.5 eV": 19, "2 eV": 14, "3 eV": 9.3, "5 eV": 11}, "plasmonic_quality_−ε1/ε2_at_633_nm": 0.09, "colour_CIELAB": {"L*": 75, "a*": -2, "b*": 6, "C*": 7}, "sunlight_absorbed_by_an_opaque_piece_percent": 45, "daylight_through_a_10_nm_film_percent": 32, "width_of_hyperbolic_range_eV": 0.0, "absorption_of_a_small_sphere_in_water_um2_per_um3": {"400 to 700 nm": 21, "700 to 1350 nm": 7.3}, "mean_interband_ε2_from_800_to_2500_nm": 28}, "structure": {"cell": {"a": 4.679, "c": 3.406}, "sites": [["Sc", "2e", 0, 0.5, 0.5], ["Pd", "1a", 0, 0, 0], ["Al", "1c", 0.5, 0.5, 0]], "relaxed_in": "r²SCAN", "starting_structure": "a calculated one from the Alexandria database"}, "ground_state": {"method": "r²SCAN", "program": "dft", "energy_above_hull_meV_per_atom": 38, "magnetic_order": "none"}, "notes_on_the_results": {"notes": ["The free electrons' plasma energy is 3.97 eV (3.6 across c and 4.6 along c). The plasmon is given for light polarised along c, where the crystal conducts best. That polarisation's ε₁ first rises through zero at 1.28 eV, but with an ε₂ of 13 that is too damped to count as a plasmon. The lowest zero that is sharp, or has little loss, is the plasmon at 13.42 eV.", "Up to 8 eV, the mean ε₂ of the transitions between bands has a local peak of 12 at 5.1 eV. For light polarised along c, the ε₂ of the transitions between bands is already over 1 at 0.3 eV, the lowest energy that is looked at, so no onset is given. A clear window, in which it stays under 1 just above the plasmon, is looked for only where the plasmon lies under 5 eV.", "The absorption of a small sphere of it in water has no strong, clear peak between 0.5 and 5 eV. The sphere's plasmon needs ε₁ near −3.5 and a small ε₂.", "From 1.28 eV to 1.84 eV, ε₁ is negative for one polarisation and positive for another, and that is the widest of several such stretches. But to count as hyperbolic it has to be larger in size than ε₂ in both, and no such range is 0.05 eV wide. Within that stretch it comes nearest at 1.64 eV, where ε is −5.0 + 17i across c and 2.9 + 17i along c.", "The remaining notes are on the crystal's structure and ground state.", "Another structure of this formula, one from Alexandria in space group P4/mmm too but with its atoms arranged differently, lies 19 meV per atom below the crystal."]}, "run_times": {"this_property": ["r²SCAN single point with independent-particle optics (4 atoms, 784 k-points, 392-point k-mesh for the optics, 61 bands, k·p interpolation between the k-points): 32 s on 4 vCPUs (Intel Xeon)."]}}